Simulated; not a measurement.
{"formula": "Y2CrAlC", "space_group": "P4/mmm", "property": "magnetocrystalline anisotropy and orbital moments", "method": {"name": "r²SCAN with spin–orbit coupling, in the projected form, by second variation, summed by tetrahedra", "program": "dft", "known_error": "On 20 ferromagnetic metals in our tests, given their measured structures and orders, it had the measured easy direction for 16 and the anisotropy constant within a factor of two for 10, but another order can reverse its sign. r²SCAN has no unique form for spins that can tilt. On 60 random magnets with small cells, in the DFT code but with smearing, older PAW data and coarser k-meshes, the spin–orbit part in its multicollinear form, which we trust less, differed from the projected form's by a median of 21%, and had the other sign for 6. In the projected form, second variation came within 10% of self-consistent runs for 56 of the 58 of those that had both."}, "notes": ["The anisotropy is for 0 K, and includes the dipolar energy. We haven't tested the orbital moments against measurements.", "The remaining notes are on the crystal's structure and ground state.", "r²SCAN puts the magnetic metals Cr, Fe and Co too low in energy beside many of their compounds, so one that has been made can seem unstable, most of all where that element is among its competing phases.", "r²SCAN can give a metal moments that are too large, or that the real one lacks, and can choose the wrong order."], "structure": {"cell": {"a": 4.986, "c": 3.919}, "sites": [["Y", "2e", 0, 0.5, 0.5], ["Cr", "1a", 0, 0, 0], ["Al", "1c", 0.5, 0.5, 0], ["C", "1b", 0, 0, 0.5]], "relaxed_in": "r²SCAN", "starting_structure": "a calculated one from the Alexandria database"}, "values": {"anisotropy_constant_MJ_per_m3": -0.29, "anisotropy_energy_meV_per_magnetic_atom": -0.17, "easy_plane_at_right_angles_to": "c", "direction_is_clear_of_the_k_point_error": true, "orbital_moments_μB": {"spins along c": {"Cr": -0.018}, "spins along a": {"Cr": -0.02}}}, "ground_state": {"method": "r²SCAN", "program": "dft", "energy_above_hull_meV_per_atom": 61, "magnetic_order": "antiferromagnetic"}, "notes_on_the_results": {"notes": ["In the calculated order, spins are parallel out to 3.92 Å, and opposed in all of the Cr–Cr pairs at 4.99 Å and in all at 6.34 Å. The real crystal's pattern can be another.", "Spin–orbit coupling is added to the collinear state by second variation. In r²SCAN the spin moments within atomic spheres are Cr ±2.28, C ±0.25 μB.", "The spins lie in the plane at right angles to c. Along c they cost 0.175 meV per magnetic atom more, so K = −0.287 MJ/m³, to within about 0.003 from the k-points and how they are summed.", "In meV per magnetic atom, the energy along a less that along c is made of −0.177 from spin–orbit coupling in second variation with smearing, −0.003 from removing the smearing and +0.005 from the dipolar fields between the atoms (without a sample's shape). Half the change in each element's spin–orbit energy is Y +0.032, Cr −0.208, Al −0.004, C +0.002. That splits what two elements cause together equally between them, and would add up to the first part if second order were exact.", "Orbital moments are means over a site's atoms, projected on orthogonalised (Löwdin) atomic orbitals, in second variation, and positive where parallel to the atom's spin.", "The dipolar part is summed over the spin density of the run without spin–orbit coupling. It leaves out each atom's field on itself, taking an atom to be all the points that lie nearest to it. With touching spheres as the atoms, it would be −0.026 meV per magnetic atom, in place of +0.005.", "In its projected form, r²SCAN sees the spin density only along the direction that is being tested, so a tilt of the spins away from that direction has no exchange field.", "The finest k-mesh has 2,000 points. The directions' energies are summed on it by tetrahedra, which have no smearing but converge more slowly with the k-mesh. The density, the spin and orbital moments and the elements' shares have a Gaussian smearing of 0.1 eV. The PAW data and the cutoff, of 528 eV, are the defaults of the DFT code."]}, "run_times": {"this_property": ["r²SCAN single point (10 atoms, 250 k-points, spin-polarised): 30 s on 4 vCPUs (Intel Xeon).", "NumPy and SciPy, dipolar sum over the spin density: 9 s on 4 vCPUs (Intel Xeon).", "r²SCAN single point with force-theorem magnetic anisotropy, continued from the converged state (10 atoms, 250 k-points, 2,000-point k-mesh for the non-self-consistent bands, spin-polarised): 4.4 min on 4 vCPUs (Intel Xeon).", "Together these used 20 vCPU-minutes."]}}